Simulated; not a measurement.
{"formula": "Ba2HTeO6", "space_group": "P1", "property": "a calculation that gave no result", "of": {"calculation": "a fit to the energies of spin orders", "settings": {"transition": "Néel"}}, "method": {"name": "a fit to the energies of spin orders, for the crystal as relaxed in r²SCAN", "program": "The DFT code for the ground state"}, "notes": ["The remaining notes are on the crystal's structure and ground state.", "Where the moments lie on non-metals, the gap in r²SCAN can be far narrower than a hybrid functional's.", "r²SCAN can choose the wrong magnetic order, or give one to a crystal that really has none."], "structure": {"cell": {"a": 5.283, "b": 6, "c": 6.161, "alpha": 99.33, "beta": 112.47, "gamma": 114.76}, "sites": [["Ba", "1a", 0, 0, 0], ["Ba", "1a", 0.0141, 0.5616, 0.4461], ["H", "1a", 0.6858, 0.044, 0.4719], ["Te", "1a", 0.4912, 0.2756, 0.7136], ["O", "1a", 0.0384, 0.1051, 0.5118], ["O", "1a", 0.4445, 0.0167, 0.8615], ["O", "1a", 0.482, 0.0386, 0.4349], ["O", "1a", 0.5747, 0.5296, 1.0093], ["O", "1a", 0.5498, 0.5254, 0.5554], ["O", "1a", 0.9555, 0.4709, 0.945]], "relaxed_in": "r²SCAN", "starting_structure": "a calculated one from the Alexandria database"}, "ground_state": {"method": "r²SCAN", "program": "dft", "energy_above_hull_meV_per_atom": 90, "magnetic_order": "antiferromagnetic"}, "notes_on_the_results": {"notes": ["The calculation in r²SCAN gave no ordering temperature. The couplings were to be fitted to the energies of collinear orders. 18 runs were made, in cells of up to 20 atoms, of which 7 are left out, for moments that changed their sizes or directions. The k-meshes have 72 to 150 points. That leaves too few to fix the couplings, so there are no values. Spins that turn over or change size with their order don't follow a Heisenberg model."]}, "run_times": {"this_calculation": ["r²SCAN single point, 19 runs (spin-polarised): from 12 s (10 atoms, 150 k-points) to 4.8 min (20 atoms, 72 k-points) on 16 vCPUs, summing to 27 min."]}}